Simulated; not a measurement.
{"material": "amorphous Si₇₆Al₁₈La₆ oxynitride with 38% N", "family": "silicate glasses and oxynitrides", "design": {"base": "Si", "second": "La", "second_percent": 6, "third": "Al", "third_percent": 18, "fourth": null, "fourth_percent": 0, "nitrogen": 38}, "nominal_atomic_percent": {"Al": 6.98, "La": 2.33, "N": 23.27, "O": 37.97, "Si": 29.46}, "method": "One cell of this glass, which learned potentials quenched from the melt and DFT then relaxed. One cell's values scatter about the glass's. Springs kept the hot anions from pairing. So fast a quench leaves more disorder than a real glass has, and the composition may really crystallise or unmix. VASP then calculated the cells in r²SCAN+rVV10 at one k-point, without spin. A cell counts as relaxed if no force is over 0.15 eV/Å. A learned potential proposes how the ions follow a strain or a field, and directions in which it slides are pinned. That can leave one cell's modulus a fifth too high. The moduli are Voigt's averages, an upper bound. Neighbours are counted within 1.32 times the cation's usual distance to its three nearest anions, and their means are over the cations. The mean bond length averages each kind of bond's median. The formation energy is from the elements' crystals and molecules, whose runs had their own cutoff and k-meshes, with no correction. The electrons' responses are plain r²SCAN's. The spectrum is of independent electrons on a finer mesh, with the empty bands raised by HSE06's shift. Tauc's line is fitted where α is 30,000 to 200,000 per cm, and no gap is given where it ends well below the cells' lowest transitions. The index is at 633 nm, from ε∞ in a finite field, with that spectrum's dispersion.", "check_against_measurements": {"summary": "Against measurements on dense films and bulk glasses of oxides and oxynitrides, this method's mean error, and its root-mean-square error in a change, were: density 1% low and 5% (45 cases); Young's modulus 18% low and 21% (29 cases); index 1% high and 3% (34 cases); dielectric constant κ 3% low and 37% (76 cases); Tauc gap 13% low and 23% (31 cases, and 1 with no value). Over amorphous materials of all sorts, they were 1% high and 2% for 50 bond lengths, and 1% high and 13% for 53 coordination numbers. No formation energy or thermal conductivity was compared.", "properties": {"density": {"bar": "met", "least_change_taken_as_resolved": "12%"}, "Young's modulus": {"bar": "missed, with an error in a change of 21% (23% among films), against a bar of 11% and 64% for predicting no change", "least_change_taken_as_resolved": "26%"}, "refractive index": {"bar": "missed, with an error in a change of 4.1% among films, against a bar of 3.5% and 19% for predicting no change", "least_change_taken_as_resolved": "7%"}, "dielectric constant κ": {"bar": "missed, with an error in a change of 37% (45% among films), against a bar of 15% and 90% for predicting no change", "least_change_taken_as_resolved": "57%"}, "Tauc gap": {"bar": "missed, with an error in a change of 23%, against a bar of 9% and 39% for predicting no change", "least_change_taken_as_resolved": "26%"}, "mean bond length": {"bar": "missed, with an error in a change of 2.7% among films, against a bar of 2% and 22% for predicting no change", "least_change_taken_as_resolved": "4%"}, "mean coordination number": {"bar": "missed, with an error in a change of 13% (15% among films), against a bar of 10% and 69% for predicting no change", "least_change_taken_as_resolved": "17%"}}}, "atoms_in_the_cell": {"Al": 7, "La": 3, "N": 24, "O": 39, "Si": 30}, "density_g_per_cm3": 3.135, "youngs_modulus_gpa": 140.318, "mean_coordination": 4.3, "mean_bond_length_angstrom": 1.831, "formation_energy_ev_per_atom": -2.246, "bulk_modulus_gpa": 99.814, "shear_modulus_gpa": 55.431, "failures": [], "structure_from_the_learned_potential": {"cubic_cell_side_angstrom": 10.861, "positions_angstrom": {"Al": [[2.072, 2.3, 7.444], [4.035, 6.014, 9.559], [2.725, 10.032, 7.333], [0.968, 5.737, 10.749], [7.884, 3.229, 7.631], [5.203, 7.568, 1.266], [8.842, 4.104, 10.741]], "La": [[8.069, 0.292, 5.702], [8.859, 7.203, 1.124], [8.758, 2.112, 2.074]], "N": [[1.316, 2.43, 1.413], [9.458, 4.096, 8.098], [5.591, 6.869, 9.017], [9.631, 3.049, 3.962], [7.768, 8.706, 8.645], [9.25, 8.933, 6.354], [3.745, 8.95, 6.35], [1.179, 9.512, 5.203], [8.309, 4.726, 1.516], [3.789, 3.246, 7.381], [6.523, 8.458, 0.25], [10.146, 8.596, 10.198], [7.434, 6.485, 6.902], [1.039, 9.242, 7.964], [4.473, 4.208, 10.066], [3.816, 0.46, 0.076], [1.822, 9.888, 10.5], [5.665, 4.016, 2.098], [1.013, 1.354, 3.999], [7.408, 5.214, 4.211], [5.72, 10.35, 4.781], [0.666, 2.969, 6.243], [1.518, 1.802, 9.304], [6.619, 0.303, 10.44]], "O": [[7.8, 2.714, 10.258], [2.82, 4.992, 5.717], [5.194, 9.608, 9.022], [10.078, 5.6, 10.319], [8.434, 10.055, 1.194], [9.761, 6.946, 7.996], [6.453, 6.657, 2.174], [1.352, 3.953, 3.716], [7.9, 5.652, 9.452], [9.778, 5.021, 5.654], [0.836, 5.308, 7.51], [3.136, 6.213, 8.103], [8.831, 0.011, 3.59], [10.627, 0.283, 1.844], [3.209, 4.158, 1.831], [2.228, 0.759, 6.452], [3.622, 8.346, 4.017], [1.565, 4.242, 10.152], [7.859, 3.136, 5.909], [7.676, 1.517, 7.957], [4.618, 3.354, 4.653], [1.554, 7.23, 10.097], [10.545, 0.243, 6.24], [2.294, 10.639, 2.212], [6.623, 1.829, 3.519], [4.309, 6.178, 0.583], [5.979, 7.642, 4.973], [0.859, 5.339, 1.58], [5.339, 5.301, 6.101], [4.385, 1.441, 2.956], [6.339, 4.129, 8.166], [3.901, 8.713, 1.251], [9.941, 8.496, 2.611], [10.171, 2.946, 10.858], [3.432, 0.234, 8.524], [5.317, 1.772, 9.015], [6.013, 10.375, 2.125], [9.091, 0.253, 9.571], [1.714, 7.156, 5.872]], "Si": [[4.463, 4.516, 0.889], [8.525, 7.79, 7.316], [6.982, 5.126, 2.485], [0.917, 2.813, 10.567], [7.738, 1.246, 9.575], [0.916, 8.696, 9.651], [4.163, 4.164, 5.976], [6.215, 8.411, 9.404], [9.03, 9.518, 9.488], [0.004, 9.412, 6.565], [0.411, 2.901, 4.522], [10.644, 4.276, 6.839], [1.209, 0.974, 2.334], [4.985, 0.284, 9.678], [5.222, 2.82, 3.27], [9.447, 5.624, 8.805], [6.847, 10.039, 0.803], [1.627, 4.021, 2.137], [4.839, 3.27, 8.722], [9.568, 10.018, 2.437], [3.036, 9.995, 0.9], [8.652, 4.129, 4.856], [2.438, 0.486, 9.825], [4.875, 8.893, 5.055], [2.181, 5.96, 6.858], [2.51, 8.421, 5.247], [6.531, 6.188, 5.432], [5.611, 0.409, 3.408], [1.083, 0.35, 5.331], [6.662, 5.809, 8.311]]}}, "structure_relaxed_by_dft": {"cubic_cell_side_angstrom": 10.845, "positions_angstrom": {"Al": [[2.07, 2.295, 7.431], [4.037, 6.003, 9.54], [2.712, 10.021, 7.326], [0.973, 5.741, 10.739], [7.883, 3.214, 7.618], [5.189, 7.55, 1.265], [8.788, 4.123, 10.713]], "La": [[8.045, 0.303, 5.707], [8.855, 7.192, 1.138], [8.798, 2.113, 2.047]], "N": [[1.284, 2.428, 1.405], [9.454, 4.084, 8.083], [5.594, 6.85, 9.005], [9.629, 3.07, 3.936], [7.758, 8.708, 8.627], [9.229, 8.928, 6.345], [3.733, 8.942, 6.337], [1.175, 9.505, 5.195], [8.29, 4.732, 1.515], [3.784, 3.23, 7.363], [6.519, 8.431, 0.254], [10.13, 8.585, 10.188], [7.429, 6.468, 6.896], [1.032, 9.245, 7.955], [4.472, 4.193, 10.039], [3.8, 0.476, 0.076], [1.817, 9.879, 10.486], [5.651, 4.005, 2.09], [1.001, 1.358, 3.983], [7.393, 5.199, 4.207], [5.723, 10.332, 4.789], [0.67, 2.963, 6.228], [1.501, 1.806, 9.275], [6.6, 0.291, 10.432]], "O": [[7.764, 2.721, 10.246], [2.815, 4.99, 5.702], [5.179, 9.588, 9.017], [10.073, 5.603, 10.307], [8.417, 10.036, 1.216], [9.754, 6.94, 7.98], [6.417, 6.644, 2.189], [1.376, 3.948, 3.712], [7.905, 5.61, 9.447], [9.77, 5.022, 5.645], [0.838, 5.298, 7.504], [3.14, 6.21, 8.086], [8.831, 0.02, 3.599], [10.618, 0.259, 1.827], [3.205, 4.131, 1.81], [2.228, 0.761, 6.435], [3.62, 8.332, 4.003], [1.565, 4.243, 10.138], [7.869, 3.123, 5.897], [7.679, 1.504, 7.947], [4.615, 3.343, 4.645], [1.564, 7.227, 10.085], [10.522, 0.251, 6.232], [2.29, 10.622, 2.217], [6.618, 1.819, 3.515], [4.289, 6.165, 0.575], [5.974, 7.627, 4.971], [0.859, 5.338, 1.582], [5.332, 5.287, 6.106], [4.37, 1.43, 2.957], [6.337, 4.109, 8.15], [3.9, 8.705, 1.24], [9.93, 8.476, 2.634], [10.132, 2.966, 10.819], [3.426, 0.243, 8.512], [5.334, 1.756, 8.979], [6.0, 10.348, 2.134], [9.076, 0.269, 9.595], [1.703, 7.152, 5.862]], "Si": [[4.457, 4.499, 0.874], [8.513, 7.781, 7.305], [6.962, 5.117, 2.485], [0.895, 2.817, 10.536], [7.71, 1.246, 9.573], [0.91, 8.689, 9.638], [4.154, 4.155, 5.965], [6.211, 8.392, 9.392], [9.019, 9.516, 9.484], [10.84, 9.404, 6.554], [0.414, 2.91, 4.509], [10.631, 4.266, 6.826], [1.204, 0.971, 2.326], [4.967, 0.283, 9.663], [5.213, 2.812, 3.26], [9.462, 5.613, 8.788], [6.832, 10.01, 0.812], [1.627, 4.016, 2.128], [4.837, 3.254, 8.698], [9.556, 9.997, 2.448], [3.031, 9.988, 0.901], [8.646, 4.129, 4.84], [2.422, 0.493, 9.81], [4.872, 8.878, 5.055], [2.178, 5.958, 6.846], [2.502, 8.412, 5.229], [6.526, 6.171, 5.431], [5.601, 0.402, 3.414], [1.074, 0.359, 5.316], [6.66, 5.788, 8.301]]}}, "run_times": ["melt and quench on the learned potential PET-MAD-S 1.6 (with VASP's single points, to correct its pressure), 6 runs (98 to 103 atoms): 5,660 to 6,297 s each on 4 vCPUs (AMD EPYC).", "r²SCAN+rVV10 relaxation in VASP, 6 runs (98 to 103 atoms): 195 to 604 s each on 16 vCPUs (AMD EPYC, Intel Xeon).", "r²SCAN response to a field in VASP, 4 runs (98 to 103 atoms): 730 to 8,375 s each on 16 vCPUs (AMD EPYC, Intel Xeon).", "r²SCAN+rVV10 force constants in VASP, 4 runs (98 to 103 atoms): 400 to 810 s each on 16 vCPUs (AMD EPYC, Intel Xeon).", "r²SCAN+rVV10 elastic constants in VASP, 6 runs (98 to 103 atoms): 556 to 825 s each on 16 vCPUs (AMD EPYC, Intel Xeon).", "HSE06 levels in VASP, 4 runs (98 to 103 atoms): 77 to 194 s each on 16 vCPUs (AMD EPYC, Intel Xeon).", "r²SCAN optical spectrum in VASP, 4 runs (98 to 103 atoms): 405 to 598 s each on 16 vCPUs (AMD EPYC, Intel Xeon)."]}